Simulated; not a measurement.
{"formula": "NbW", "space_group": "Fd-3m", "property": "plasma frequency and Fermi velocity", "method": {"name": "r²SCAN", "program": "The DFT code and BoltzTraP2 26.3.1", "known_error": "In our tests on 28 metals, its plasma frequencies missed the measured ones by 13% in the median and were mostly too high, most of all in the magnets Fe and FeSn, at 1.7 and 2.6 times the measured."}, "notes": ["BoltzTraP2 interpolated the bands from 256 irreducible k-points. The sums over the Fermi surface are at 300 K, without spin–orbit coupling. The plasma frequency is Drude's, unscreened. All electrons are taken to have one mean free path λ, which isn't calculated. Correlations that make electrons heavier are left out."], "values": {"plasma_frequency_eV": 7.96, "rms_fermi_velocity_1e5_m_per_s": 7.86, "resistivity_times_mean_free_path_1e-16_ohm_m2": 6.76}, "structure": {"origin_choice": 2, "cell": {"a": 6.446}, "sites": [["Nb", "8a", 0.125, 0.125, 0.125], ["W", "8b", 0.375, 0.375, 0.375]], "relaxed_in": "r²SCAN", "starting_structure": "a calculated one from the Open Quantum Materials Database"}, "ground_state": {"method": "r²SCAN", "program": "dft", "energy_above_hull_meV_per_atom": 0, "magnetic_order": "none"}, "notes_on_the_results": {"notes": ["On their own k-mesh, these sums have 0.66 states per eV and atom at the Fermi level."]}, "run_times": {"this_property": ["r²SCAN single point with band energies, 5 runs (4 atoms, 9×9×9 k-mesh): from 5 s (bands at 47 k-points) to 9 s (bands at 320 k-points) on 4 vCPUs (AMD EPYC), summing to 37 s.", "BoltzTraP2, band interpolation and Boltzmann transport, 3 runs (4 atoms, 5 bands): from 11 s (256 irreducible k-points) to 13 s (47 irreducible k-points) on 4 vCPUs (AMD EPYC), summing to 36 s.", "Together these used 4.9 vCPU-minutes."]}}